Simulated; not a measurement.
{"formula": "BaCaS2", "space_group": "P6_3/mmc", "property": "effective masses", "method": {"name": "r²SCAN+rVV10 without spin–orbit coupling or phonons, as the bare bands' conductivity masses, averaged over each edge's carriers at 300 K", "program": "The DFT code and BoltzTraP2 26.3.1", "known_error": "In our tests against HSE06 with spin–orbit coupling, r²SCAN's mean masses were 8% off for the electrons of 12 semiconductors and 13% off for the holes of nine, which were mostly too light."}, "notes": ["A carrier's mass is the harmonic mean over directions.", "The distance to the next band is the least at one k-point, among the states within 0.1 eV of the edge.", "The remaining notes are on the crystal's structure and ground state.", "The gap in r²SCAN+rVV10 is typically 20 to 30% too narrow, by our tests."], "structure": {"cell": {"a": 4.195, "c": 14.248}, "sites": [["Ba", "2c", "1/3", "2/3", 0.25], ["Ca", "2a", 0, 0, 0], ["S", "4f", "1/3", "2/3", 0.6106]], "relaxed_in": "r²SCAN+rVV10", "starting_structure": "a calculated one from the Alexandria database"}, "values": {"electron_mass_mₑ": 0.58, "electron_masses_by_direction_mₑ": {"in the ab plane": 0.67, "along c": 0.47}, "electron_density_of_states_mass_mₑ": 1.4, "effective_density_of_conduction_states_at_300_K_per_cm3": 4.1e+19, "conduction_bottom_at": "M", "distance_to_the_next_conduction_band_eV": 0.64, "hole_mass_mₑ": 0.6, "hole_masses_by_direction_mₑ": {"in the ab plane": 1.2, "along c": 0.3}, "hole_density_of_states_mass_mₑ": 0.71, "effective_density_of_valence_states_at_300_K_per_cm3": 1.5e+19, "valence_top_at": "Γ", "distance_to_the_next_valence_band_eV": 0.37}, "ground_state": {"method": "r²SCAN+rVV10", "program": "dft", "energy_above_hull_meV_per_atom": 62, "magnetic_order": "none"}, "run_times": {"this_property": ["r²SCAN+rVV10 single point with band energies (8 atoms, 72 k-points, bands at 28 k-points): 9 s on 4 vCPUs (AMD EPYC).", "r²SCAN+rVV10 single point with band energies, 5 runs (8 atoms, 72 k-points): from 5 s (bands at 102 k-points) to 10 s (bands at 320 k-points) on 16 vCPUs (AMD EPYC), summing to 40 s.", "BoltzTraP2, band interpolation and Boltzmann transport (8 atoms, 5 bands, 456 irreducible k-points): 20 s on 4 vCPUs (AMD EPYC).", "Together these used 13 vCPU-minutes."]}}